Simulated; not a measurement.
{"formula": "BaMnSn2Se4", "space_group": "Cmcm", "property": "magnetic ordering temperature, exchange couplings and magnons", "method": {"name": "r²SCAN linear response, with a classical Monte Carlo", "program": "The DFT code and UppASD 6.0.2", "known_error": "On insulators it came within a fifth of the measured ordering temperature for 10 of 16 in our first test, but within a quarter for only 3 of 11 in a second, where it gave 0.5 to 5 times the measured one."}, "notes": ["These values belong to the calculated collinear order, which may well not be the real one, and another order would have others.", "The spins are turned slightly, with all the electrons free to relax, and the energy is mapped on E = −Σ J e·e over pairs of unit vectors, so a positive J favours parallel spins.", "The response is on a k-mesh of 40 points, with 332 empty bands and a smearing of 0.05 eV.", "The model leaves out anisotropy, which can hold a collinear order against a small gain.", "The Curie–Weiss temperature is much rougher than an ordering temperature, and can have the wrong sign where couplings compete.", "A coupling's neighbours are the number of such pairs that an atom of its first site has, on average.", "With the same couplings, quantum spins S would have mean-field and Curie–Weiss temperatures (S + 1)/S times as large as these classical ones.", "For Cr, Mn, Fe and Ni, r²SCAN's couplings are about 1.1 to 1.7 times too strong (judging by Alaei et al., arXiv:2504.15764). Classical spins order too low, which partly hides that in the temperature.", "The values leave out spin–orbit coupling.", "The remaining notes are on the crystal's structure and ground state.", "Without a U, the gap in r²SCAN+rVV10 of a compound with moments on an open d shell can be several times too narrow.", "r²SCAN+rVV10 can choose the wrong magnetic order, or give one to a crystal that really has none."], "caution": "Some of these results are doubtful; see the notes after them.", "structure": {"cell": {"a": 4.265, "b": 14.354, "c": 14.79}, "sites": [["Ba", "4c", 0, 0.1113, 0.25], ["Mn", "4c", 0, 0.841, 0.25], ["Sn", "8f", 0, 0.3702, 0.0488], ["Se", "4a", 0, 0, 0], ["Se", "4c", 0, 0.4362, 0.25], ["Se", "8f", 0, 0.2718, 0.6214]], "relaxed_in": "r²SCAN+rVV10", "starting_structure": "a calculated one from the Alexandria database"}, "values": {"neel_temperature_K": null, "mean_field_temperature_K": 163, "curie_weiss_temperature_K": -190, "model_keeps_the_order": false, "magnon_bandwidth_meV": null, "mean_spins_with_what_they_induce_μB": {"Mn": 4.92}, "chief_couplings": [{"pair": "Mn–Mn", "distance_Å": 4.27, "neighbours": 2, "spins": "opposed", "J_meV": -21.2}, {"pair": "Mn–Mn", "distance_Å": 7.49, "neighbours": 4, "spins": "half opposed", "J_meV": -0.7}, {"pair": "Mn–Mn", "distance_Å": 8.13, "neighbours": 4, "spins": "half opposed", "J_meV": -1.0}]}, "ground_state": {"method": "r²SCAN+rVV10", "program": "dft", "energy_above_hull_meV_per_atom": 85, "magnetic_order": "antiferromagnetic"}, "notes_on_the_results": {"notes": ["In this calculation it is an insulator.", "All of one atom's couplings add up to: Mn +42.3 meV. In such a sum each counts as positive where it favours this order. The model fades them out between 7 and 14 Å, and each sum is of the faded ones, though the chief couplings are given whole. In the model, parallel spins lie 46 meV per spin above this order, with the structure held.", "Cooled in UppASD, the model ends in a spiral or canted state, 0.04 meV per spin below this order. That gain is 0.2% of the cooled state's energy. In that state the Mn–Mn pairs at 8.13 Å that are opposed in this order have a mean cosine of −0.02, and the Mn–Mn pairs at 8.13 Å that are parallel in this order have a mean cosine of +0.02.", "In a classical Monte Carlo (UppASD) the cooled state orders at 13 K, against 163 K in mean field. Since that state isn't the collinear order that was calculated, only the mean-field figure, which is nearly the same for both, is given as a value. Its couplings of over a twentieth of the strongest join the spins only into chains. The Monte Carlo's figure then rests on what little holds the order together, and on the shape of the sample that was simulated, so it isn't given as a value. Whether and where the real crystal orders would also depend on quantum fluctuations and on the anisotropy, which is left out."]}, "run_times": {"this_property": ["r²SCAN single point (32 atoms, 18 k-points, spin-polarised, light settings): 22 s on 16 vCPUs (AMD EPYC).", "r²SCAN single point with exchange couplings (32 atoms, 40 k-points, spin-polarised): 10 min on 32 vCPUs (AMD EPYC).", "UppASD, classical Heisenberg Monte Carlo temperature scan with the model's ground state and spin waves (4 spins and 92 couplings per cell, supercells of some thousands of spins): 18 s on 16 vCPUs (AMD EPYC).", "Together these used 5.7 vCPU-hours."]}}